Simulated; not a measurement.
{"formula": "Rb2Ga2P2S9", "space_group": "Pmn2_1", "property": "second-order optical susceptibility", "method": {"name": "r²SCAN perturbation theory to third order, for the electrons at low frequency with the ions held, on the structure from r²SCAN+rVV10", "program": "The DFT code, with our own scripts for the figures over directions", "known_error": "In our tests on 17 crystals with gaps over 1.5 eV in r²SCAN, a main entry was typically 15% from the one measured with infrared light and at worst 3 times it, in NaNO₂, and small entries were far rougher."}, "notes": ["The response has local fields but no excitons, and keeps r²SCAN's own gap, which is about 2.9 eV on its k-mesh, though a mesh can miss the band edges.", "d is half of χ⁽²⁾, in Voigt's notation with x, y and z along a, b and c. Symmetry, and Kleinman's at low frequency, gives the entries that aren't listed, and all change sign in the inverted crystal.", "A powder's d is Kurtz and Perry's root mean square over orientations, which ignores phase matching. The largest d is a size, without its sign.", "Miller's ratio is the powder's d over the cube of the mean linear susceptibility.", "The remaining notes are on the crystal's structure and ground state.", "The gap in r²SCAN+rVV10 is typically 20 to 30% too narrow, by our tests."], "structure": {"cell": {"a": 7.06, "b": 11.841, "c": 9.64}, "sites": [["Rb", "2a", 0, 0.0988, 0], ["Rb", "2a", 0, 0.6135, 0.3413], ["Ga", "4b", 0.2422, 0.2967, 0.3019], ["P", "2a", 0, 0.0563, 0.4227], ["P", "2a", 0, 0.3125, 0.6179], ["S", "2a", 0, 0.1328, 0.6222], ["S", "2a", 0, 0.3468, 0.8176], ["S", "2a", 0, 0.3587, 0.1744], ["S", "2a", 0, 0.6486, 0.6898], ["S", "2a", 0, 0.8945, 0.468], ["S", "4b", 0.242, 0.1005, 0.3171], ["S", "4b", 0.2422, 0.3718, 0.5238]], "relaxed_in": "r²SCAN+rVV10", "starting_structure": "a measured one from the Crystallography Open Database"}, "values": {"powder_d_pm_per_V": 5.58, "largest_d_with_pump_and_harmonic_polarised_alike_pm_per_V": 9.17, "light_polarised_for_that_d": "along c", "d_pm_per_V": {"d33": 9.17, "d31": -6.45, "d32": 3.35}, "refractive_indices_for_light_polarised": {"along a": 1.994, "along b": 1.957, "along c": 1.985}, "miller_ratio_pm_per_V": 0.225}, "ground_state": {"method": "r²SCAN+rVV10", "program": "dft", "energy_above_hull_meV_per_atom": 0, "magnetic_order": "none"}, "run_times": {"this_property": ["r²SCAN DFPT Raman tensors and χ⁽²⁾ with their ground state (30 atoms, 24 k-points, 140-point k-mesh for the density and further k-points of its own for the field's response): 12 min on 16 vCPUs (Intel Xeon)."]}}